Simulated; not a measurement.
{"material": "monolayer PtSe₂ on Pb(111)", "family": "contacts to monolayer semiconductors", "design": {"channel": "PtSe2", "contact": "Pb", "face": null}, "system": "monolayer PtSe₂ on Pb(111)", "channel": "PtSe₂", "contact": "Pb", "contact_structure": "fcc", "contact_face": "(111)", "method": "One unstrained sheet on a slab of the contact, relaxed in r²SCAN+rVV10 by our DFT code, with 0.1 eV of Gaussian smearing, from a structure that the learned potential PET-MAD had chosen and relaxed. The Fermi level and the electrostatic potential are from r²SCAN+rVV10 single points in our DFT code. The work of separation is from r²SCAN+rVV10 single points on the whole and its two parts, in our DFT code. The free sheet's HSE06 band edges, from our DFT code, with corrections for spin–orbit coupling and the k-mesh from r²SCAN+rVV10 in VASP 6.6.1 (our patched build), are placed by the electrostatic potential at the sheet's innermost atoms. The values are the cells' weighted mean. The sheet can shift the work function even of this contact's underside, so that is taken from a single point on each bare slab, with the contact's atoms left in place, in r²SCAN+rVV10 in our DFT code. The change in the vacuum level is counted from that bare underside too, so it includes any change that the sheet makes by moving the contact's top atoms.", "check_against_measurements": {"summary": "Against published spectra of 18 monolayers on clean conductors (such as those of Bruix et al.), hole barriers were 0.20 eV off (root mean square, and 0.64 at worst), and the change from one channel to another 0.13 eV off, while three monolayer transistors' electron barriers (Xing et al. and Liu et al.) were 0.16 to 0.63 eV under the calculated ones. The change from one contact to another is much less sure: in those spectra it was 0.23 eV off, no better than predicting no change (0.20), and in devices, mostly of thicker flakes that were calculated as one sheet, it was 0.34 eV off against 0.42, a gain that rests on one laboratory's series, with only 5 of 14 large calculated changes measured at half their size or more. One more measured contact gave no result, as its relaxation didn't settle. A later comparison, with one spectrum each of MoSSe, WSSe, PtTe₂, phosphorene, arsenene and PbI₂ (such as that of Sakano et al.), was worse: their hole barriers were 0.38 eV off (0.73 for phosphorene), and a change of channel 0.41 eV, against 0.73 for predicting none. Beyond those, only the dichalcogenides of Mo and W, PtSe₂, InSe and GaSe were compared. The other properties, the metallic compounds and most of the other contacts weren't.", "properties": {"electron barrier": {"bar": "missed, with an error of 0.23 eV in a change of contact in spectra, against 0.20 for predicting no change, though it met the bar in devices and, over all the spectra, for a change of channel", "least_change_taken_as_resolved": "0.45 eV"}, "hole barrier": {"bar": "missed, with an error of 0.23 eV in a change of contact in spectra, against 0.20 for predicting no change, though it met the bar in devices and, over all the spectra, for a change of channel", "least_change_taken_as_resolved": "0.45 eV"}}, "failed": {"a barrier's change between two contacts, against spectra": "an error in a change of 0.23 eV, against a bar of 0.40 and 0.20 for predicting no change, though it beat that against devices"}}, "limits": "This is an ideal, clean and static contact to an undoped sheet, unlike a metal that is evaporated straight onto one. The free sheet's edges are moved rigidly, which leaves out the contact's screening of the gap and the mixing of their states. Barriers read from transistors can be far lower. Only pure Fe, Co and Ni have spin, and no charge density wave is looked for, though a contact's free top layer can relax into one. A thin slab's work function and the change in its vacuum level swing with its thickness, and the sheet can settle differently on each slab. Here the two slabs' changes are 0.17 eV apart (4.4% of the work function).", "definitions": "The electron barrier is the sheet's conduction edge less the Fermi level, and the hole barrier the Fermi level less its valence edge. The spacing is between the two facing planes of atoms. The work of separation parts the two without letting either relax.", "free_sheet": {"structure": "1T", "lattice_A": [3.684, 3.684], "ionisation_energy_eV": 5.874, "electron_affinity_eV": 4.133}, "values": {"electron_barrier_eV": 0.648, "hole_barrier_eV": 1.093, "work_function_of_slab_underside_eV": 3.789, "vacuum_level_change_on_adding_sheet_eV": 0.948, "rigid_work_of_separation_J_per_m2": 0.507, "spacing_between_outer_planes_A": 3.062}, "cells": [{"contact_thickness": "4 planes", "contact_strains": [0.0105, 0.0105], "area_A2": 141.08, "weight": 0.5, "values": {"electron_barrier_eV": 0.703, "hole_barrier_eV": 1.039, "work_function_of_slab_underside_eV": 3.935, "vacuum_level_change_on_adding_sheet_eV": 0.865, "rigid_work_of_separation_J_per_m2": 0.451, "spacing_between_outer_planes_A": 3.123}, "largest_force_eV_per_A": 0.008, "structure_from_learned_potential": {"cell_A": [[0.0, 12.763, 0.0], [-11.053, -6.382, 0.0], [0.0, 0.0, 28.226]], "symbols": ["Pt", "Se", "Se", "Pt", "Se", "Se", "Pt", "Se", "Se", "Pt", "Se", "Se", "Pt", "Se", "Se", "Pt", "Se", "Se", "Pt", "Se", "Se", "Pt", "Se", "Se", "Pt", "Se", "Se", "Pt", "Se", "Se", "Pt", "Se", "Se", "Pt", "Se", "Se", "Pb", "Pb", "Pb", "Pb", "Pb", "Pb", "Pb", "Pb", "Pb", "Pb", "Pb", "Pb", "Pb", "Pb", "Pb", "Pb", "Pb", "Pb", "Pb", "Pb", "Pb", "Pb", "Pb", "Pb", "Pb", "Pb", "Pb", "Pb", "Pb", "Pb", "Pb", "Pb", "Pb", "Pb", "Pb", "Pb", "Pb", "Pb", "Pb", "Pb", "Pb", "Pb", "Pb", "Pb", "Pb", "Pb", "Pb", "Pb", "Pb", "Pb", "Pb", "Pb"], "positions_A": [[-11.15, 4.99, 19.854], [-11.153, 7.11, 21.194], [-9.301, 6.054, 18.53], [-7.466, 4.994, 19.883], [-7.467, 7.115, 21.226], [-5.626, 6.052, 18.54], [-9.301, 8.176, 19.872], [-9.306, 10.302, 21.216], [-7.462, 9.241, 18.546], [-11.152, 11.366, 19.878], [-11.155, 13.498, 21.216], [-9.311, 12.436, 18.566], [-5.622, 8.174, 19.882], [-5.619, 10.31, 21.208], [-3.787, 9.232, 18.53], [-7.462, 11.37, 19.875], [-7.464, 13.502, 21.212], [-5.631, 12.437, 18.534], [-9.31, 14.568, 19.875], [-9.316, 16.693, 21.212], [-7.469, 15.633, 18.545], [-1.946, 8.174, 19.872], [-1.944, 10.31, 21.192], [-0.102, 9.237, 18.542], [-3.783, 11.368, 19.851], [-3.779, 13.496, 21.189], [-1.941, 12.434, 18.51], [-5.627, 14.567, 19.868], [-5.627, 16.687, 21.224], [-3.789, 15.631, 18.529], [-1.94, 14.56, 19.853], [-1.94, 16.678, 21.211], [-0.091, 15.627, 18.542], [-3.79, 17.748, 19.884], [-3.785, 19.877, 21.225], [-1.948, 18.809, 18.555], [-0.008, 0.036, 15.541], [-0.862, 3.43, 15.504], [-3.413, 0.975, 15.538], [-5.919, -1.467, 15.514], [-8.488, -3.897, 15.489], [-1.676, 6.863, 15.501], [-4.265, 4.401, 15.479], [-6.833, 1.954, 15.502], [-9.347, -0.49, 15.511], [-2.528, 10.315, 15.532], [-5.071, 7.854, 15.477], [-7.66, 5.422, 15.47], [-10.21, 2.98, 15.507], [-9.636, 4.909, 12.723], [-10.486, -4.418, 12.723], [-1.984, -0.491, 12.723], [-4.535, 9.818, 12.723], [-7.086, 7.363, 12.723], [-0.283, 5.4, 12.723], [-2.834, 2.945, 12.723], [-5.385, 0.491, 12.723], [-7.936, -1.964, 12.723], [-1.134, 8.836, 12.723], [-3.684, 6.382, 12.723], [-6.235, 3.927, 12.723], [-8.786, 1.473, 12.723], [-8.219, 3.436, 9.716], [-9.069, 6.872, 9.716], [-0.567, 10.8, 9.716], [-3.118, 8.345, 9.716], [-5.668, 5.891, 9.716], [-9.92, -2.454, 9.716], [-1.417, 1.473, 9.716], [-3.968, -0.982, 9.716], [-6.519, -3.436, 9.716], [-10.77, 0.982, 9.716], [-2.267, 4.909, 9.716], [-4.818, 2.454, 9.716], [-7.369, 0.0, 9.716], [-6.802, 1.964, 7.0], [-7.652, 5.4, 7.0], [-10.203, 2.945, 7.0], [-1.7, 6.872, 7.0], [-4.251, 4.418, 7.0], [-8.503, -3.927, 7.0], [0.0, 0.0, 7.0], [-2.551, 10.309, 7.0], [-5.102, 7.854, 7.0], [-9.353, -0.491, 7.0], [-0.85, 3.436, 7.0], [-3.401, 0.982, 7.0], [-5.952, -1.473, 7.0]]}, "structure_after_dft": {"cell_A": [[0.0, 12.763, 0.0], [-11.053, -6.382, 0.0], [0.0, 0.0, 28.226]], "symbols": ["Pt", "Se", "Se", "Pt", "Se", "Se", "Pt", "Se", "Se", "Pt", "Se", "Se", "Pt", "Se", "Se", "Pt", "Se", "Se", "Pt", "Se", "Se", "Pt", "Se", "Se", "Pt", "Se", "Se", "Pt", "Se", "Se", "Pt", "Se", "Se", "Pt", "Se", "Se", "Pb", "Pb", "Pb", "Pb", "Pb", "Pb", "Pb", "Pb", "Pb", "Pb", "Pb", "Pb", "Pb", "Pb", "Pb", "Pb", "Pb", "Pb", "Pb", "Pb", "Pb", "Pb", "Pb", "Pb", "Pb", "Pb", "Pb", "Pb", "Pb", "Pb", "Pb", "Pb", "Pb", "Pb", "Pb", "Pb", "Pb", "Pb", "Pb", "Pb", "Pb", "Pb", "Pb", "Pb", "Pb", "Pb", "Pb", "Pb", "Pb", "Pb", "Pb", "Pb"], "positions_A": [[-11.155, 4.989, 19.895], [-11.156, 7.11, 21.228], [-9.314, 6.054, 18.559], [-7.471, 4.99, 19.9], [-7.464, 7.111, 21.235], [-5.627, 6.048, 18.56], [-9.306, 8.176, 19.905], [-9.307, 10.295, 21.252], [-7.465, 9.247, 18.577], [-11.155, 11.364, 19.924], [-11.161, 13.498, 21.254], [-9.313, 12.433, 18.613], [-5.624, 8.174, 19.899], [-5.617, 10.3, 21.234], [-3.78, 9.237, 18.559], [-7.465, 11.368, 19.917], [-7.463, 13.5, 21.248], [-5.631, 12.432, 18.569], [-9.314, 14.564, 19.92], [-9.313, 16.699, 21.239], [-7.479, 15.622, 18.576], [-1.947, 8.173, 19.908], [-1.946, 10.309, 21.226], [-0.104, 9.237, 18.581], [-3.785, 11.367, 19.891], [-3.784, 13.493, 21.223], [-1.943, 12.432, 18.547], [-5.63, 14.562, 19.9], [-5.631, 16.688, 21.234], [-3.788, 15.618, 18.559], [-1.944, 14.557, 19.895], [-1.953, 16.677, 21.241], [-0.097, 15.625, 18.581], [-3.79, 17.745, 19.902], [-3.792, 19.872, 21.237], [-1.939, 18.804, 18.588], [-0.018, 0.023, 15.463], [-0.886, 3.45, 15.458], [-3.408, 0.963, 15.47], [-5.939, -1.5, 15.46], [-8.529, -3.921, 15.442], [-1.676, 6.901, 15.446], [-4.264, 4.41, 15.434], [-6.796, 1.925, 15.448], [-9.356, -0.502, 15.446], [-2.526, 10.323, 15.468], [-5.082, 7.854, 15.43], [-7.653, 5.407, 15.424], [-10.177, 2.963, 15.454], [-9.636, 4.909, 12.665], [-10.486, -4.418, 12.665], [-1.984, -0.491, 12.665], [-4.535, 9.818, 12.665], [-7.086, 7.363, 12.665], [-0.283, 5.4, 12.665], [-2.834, 2.945, 12.665], [-5.385, 0.491, 12.665], [-7.936, -1.964, 12.665], [-1.134, 8.836, 12.665], [-3.684, 6.382, 12.665], [-6.235, 3.927, 12.665], [-8.786, 1.473, 12.665], [-8.219, 3.436, 9.737], [-9.069, 6.872, 9.737], [-0.567, 10.8, 9.737], [-3.118, 8.345, 9.737], [-5.668, 5.891, 9.737], [-9.92, -2.454, 9.737], [-1.417, 1.473, 9.737], [-3.968, -0.982, 9.737], [-6.519, -3.436, 9.737], [-10.77, 0.982, 9.737], [-2.267, 4.909, 9.737], [-4.818, 2.454, 9.737], [-7.369, 0.0, 9.737], [-6.802, 1.964, 7.005], [-7.652, 5.4, 7.005], [-10.203, 2.945, 7.005], [-1.7, 6.872, 7.005], [-4.251, 4.418, 7.005], [-8.503, -3.927, 7.005], [0.0, 0.0, 7.005], [-2.551, 10.309, 7.005], [-5.102, 7.854, 7.005], [-9.353, -0.491, 7.005], [-0.85, 3.436, 7.005], [-3.401, 0.982, 7.005], [-5.952, -1.473, 7.005]]}}, {"contact_thickness": "5 planes", "contact_strains": [0.0105, 0.0105], "area_A2": 141.08, "weight": 0.5, "values": {"electron_barrier_eV": 0.594, "hole_barrier_eV": 1.148, "work_function_of_slab_underside_eV": 3.643, "vacuum_level_change_on_adding_sheet_eV": 1.03, "rigid_work_of_separation_J_per_m2": 0.562, "spacing_between_outer_planes_A": 3.0}, "largest_force_eV_per_A": 0.023, "structure_from_learned_potential": {"cell_A": [[0.0, 12.763, 0.0], [-11.053, -6.382, 0.0], [0.0, 0.0, 31.029]], "symbols": ["Pt", "Se", "Se", "Pt", "Se", "Se", "Pt", "Se", "Se", "Pt", "Se", "Se", "Pt", "Se", "Se", "Pt", "Se", "Se", "Pt", "Se", "Se", "Pt", "Se", "Se", "Pt", "Se", "Se", "Pt", "Se", "Se", "Pt", "Se", "Se", "Pt", "Se", "Se", "Pb", "Pb", "Pb", "Pb", "Pb", "Pb", "Pb", "Pb", "Pb", "Pb", "Pb", "Pb", "Pb", "Pb", "Pb", "Pb", "Pb", "Pb", "Pb", "Pb", "Pb", "Pb", "Pb", "Pb", "Pb", "Pb", "Pb", "Pb", "Pb", "Pb", "Pb", "Pb", "Pb", "Pb", "Pb", "Pb", "Pb", "Pb", "Pb", "Pb", "Pb", "Pb", "Pb", "Pb", "Pb", "Pb", "Pb", "Pb", "Pb", "Pb", "Pb", "Pb", "Pb", "Pb", "Pb", "Pb", "Pb", "Pb", "Pb", "Pb", "Pb", "Pb", "Pb", "Pb", "Pb"], "positions_A": [[-11.145, 4.983, 22.664], [-11.15, 7.103, 24.004], [-9.3, 6.048, 21.332], [-7.461, 4.986, 22.685], [-7.462, 7.106, 24.028], [-5.621, 6.045, 21.338], [-9.298, 8.168, 22.681], [-9.303, 10.292, 24.027], [-7.462, 9.232, 21.353], [-11.149, 11.36, 22.69], [-11.15, 13.493, 24.028], [-9.306, 12.427, 21.379], [-5.617, 8.165, 22.686], [-5.614, 10.299, 24.016], [-3.778, 9.226, 21.335], [-7.458, 11.359, 22.685], [-7.456, 13.493, 24.023], [-5.627, 12.423, 21.342], [-9.303, 14.559, 22.687], [-9.307, 16.686, 24.019], [-7.464, 15.621, 21.35], [-1.94, 8.169, 22.683], [-1.938, 10.304, 24.003], [-0.093, 9.231, 21.352], [-3.777, 11.359, 22.661], [-3.775, 13.489, 23.999], [-1.936, 12.427, 21.316], [-5.621, 14.558, 22.675], [-5.622, 16.681, 24.025], [-3.785, 15.621, 21.332], [-1.937, 14.552, 22.662], [-1.94, 16.672, 24.02], [-0.091, 15.622, 21.351], [-3.786, 17.741, 22.687], [-3.782, 19.87, 24.029], [-1.94, 18.806, 21.363], [0.002, 0.044, 18.376], [-0.852, 3.416, 18.346], [-3.412, 0.975, 18.372], [-5.899, -1.459, 18.353], [-8.456, -3.879, 18.335], [-1.676, 6.832, 18.348], [-4.275, 4.383, 18.319], [-6.856, 1.964, 18.341], [-9.345, -0.489, 18.355], [-2.525, 10.308, 18.37], [-5.054, 7.843, 18.316], [-7.662, 5.434, 18.308], [-10.228, 2.989, 18.346], [-9.636, 4.909, 15.528], [-10.486, -4.418, 15.528], [-1.984, -0.491, 15.528], [-4.535, 9.818, 15.528], [-7.086, 7.363, 15.528], [-0.283, 5.4, 15.528], [-2.834, 2.945, 15.528], [-5.385, 0.491, 15.528], [-7.936, -1.964, 15.528], [-1.134, 8.836, 15.528], [-3.684, 6.382, 15.528], [-6.235, 3.927, 15.528], [-8.786, 1.473, 15.528], [-8.219, 3.436, 12.667], [-9.069, 6.872, 12.667], [-0.567, 10.8, 12.667], [-3.118, 8.345, 12.667], [-5.668, 5.891, 12.667], [-9.92, -2.454, 12.667], [-1.417, 1.473, 12.667], [-3.968, -0.982, 12.667], [-6.519, -3.436, 12.667], [-10.77, 0.982, 12.667], [-2.267, 4.909, 12.667], [-4.818, 2.454, 12.667], [-7.369, 0.0, 12.667], [-6.802, 1.964, 9.718], [-7.652, 5.4, 9.718], [-10.203, 2.945, 9.718], [-1.7, 6.872, 9.718], [-4.251, 4.418, 9.718], [-8.503, -3.927, 9.718], [0.0, 0.0, 9.718], [-2.551, 10.309, 9.718], [-5.102, 7.854, 9.718], [-9.353, -0.491, 9.718], [-0.85, 3.436, 9.718], [-3.401, 0.982, 9.718], [-5.952, -1.473, 9.718], [-5.385, 0.491, 7.0], [-6.235, 3.927, 7.0], [-8.786, 1.473, 7.0], [-0.283, 5.4, 7.0], [-2.834, 2.945, 7.0], [-7.086, 7.363, 7.0], [-9.636, 4.909, 7.0], [-1.134, 8.836, 7.0], [-3.684, 6.382, 7.0], [-7.936, -1.964, 7.0], [-10.486, -4.418, 7.0], [-1.984, -0.491, 7.0], [-4.535, 9.818, 7.0]]}, "structure_after_dft": {"cell_A": [[0.0, 12.763, 0.0], [-11.053, -6.382, 0.0], [0.0, 0.0, 31.029]], "symbols": ["Pt", "Se", "Se", "Pt", "Se", "Se", "Pt", "Se", "Se", "Pt", "Se", "Se", "Pt", "Se", "Se", "Pt", "Se", "Se", "Pt", "Se", "Se", "Pt", "Se", "Se", "Pt", "Se", "Se", "Pt", "Se", "Se", "Pt", "Se", "Se", "Pt", "Se", "Se", "Pb", "Pb", "Pb", "Pb", "Pb", "Pb", "Pb", "Pb", "Pb", "Pb", "Pb", "Pb", "Pb", "Pb", "Pb", "Pb", "Pb", "Pb", "Pb", "Pb", "Pb", "Pb", "Pb", "Pb", "Pb", "Pb", "Pb", "Pb", "Pb", "Pb", "Pb", "Pb", "Pb", "Pb", "Pb", "Pb", "Pb", "Pb", "Pb", "Pb", "Pb", "Pb", "Pb", "Pb", "Pb", "Pb", "Pb", "Pb", "Pb", "Pb", "Pb", "Pb", "Pb", "Pb", "Pb", "Pb", "Pb", "Pb", "Pb", "Pb", "Pb", "Pb", "Pb", "Pb", "Pb"], "positions_A": [[-11.148, 4.982, 22.584], [-11.15, 7.1, 23.917], [-9.308, 6.048, 21.245], [-7.463, 4.984, 22.592], [-7.459, 7.102, 23.928], [-5.619, 6.042, 21.249], [-9.299, 8.168, 22.597], [-9.301, 10.285, 23.947], [-7.46, 9.243, 21.27], [-11.15, 11.357, 22.621], [-11.157, 13.494, 23.95], [-9.307, 12.426, 21.314], [-5.618, 8.167, 22.591], [-5.609, 10.293, 23.927], [-3.773, 9.232, 21.245], [-7.457, 11.362, 22.614], [-7.452, 13.496, 23.945], [-5.625, 12.426, 21.259], [-9.308, 14.558, 22.618], [-9.306, 16.695, 23.931], [-7.472, 15.613, 21.271], [-1.942, 8.168, 22.601], [-1.942, 10.306, 23.916], [-0.096, 9.229, 21.274], [-3.778, 11.361, 22.58], [-3.774, 13.487, 23.913], [-1.937, 12.426, 21.228], [-5.622, 14.557, 22.594], [-5.623, 16.684, 23.929], [-3.781, 15.612, 21.246], [-1.937, 14.55, 22.584], [-1.949, 16.668, 23.933], [-0.09, 15.621, 21.273], [-3.785, 17.739, 22.596], [-3.789, 19.869, 23.931], [-1.932, 18.8, 21.284], [-0.016, 0.036, 18.282], [-0.893, 3.453, 18.269], [-3.421, 0.962, 18.29], [-5.936, -1.514, 18.273], [-8.522, -3.931, 18.248], [-1.686, 6.895, 18.254], [-4.268, 4.412, 18.248], [-6.797, 1.938, 18.26], [-9.351, -0.497, 18.256], [-2.516, 10.32, 18.286], [-5.084, 7.853, 18.244], [-7.652, 5.412, 18.241], [-10.173, 2.973, 18.266], [-9.636, 4.909, 15.514], [-10.486, -4.418, 15.514], [-1.984, -0.491, 15.514], [-4.535, 9.818, 15.514], [-7.086, 7.363, 15.514], [-0.283, 5.4, 15.514], [-2.834, 2.945, 15.514], [-5.385, 0.491, 15.514], [-7.936, -1.964, 15.514], [-1.134, 8.836, 15.514], [-3.684, 6.382, 15.514], [-6.235, 3.927, 15.514], [-8.786, 1.473, 15.514], [-8.219, 3.436, 12.712], [-9.069, 6.872, 12.712], [-0.567, 10.8, 12.712], [-3.118, 8.345, 12.712], [-5.668, 5.891, 12.712], [-9.92, -2.454, 12.712], [-1.417, 1.473, 12.712], [-3.968, -0.982, 12.712], [-6.519, -3.436, 12.712], [-10.77, 0.982, 12.712], [-2.267, 4.909, 12.712], [-4.818, 2.454, 12.712], [-7.369, 0.0, 12.712], [-6.802, 1.964, 9.84], [-7.652, 5.4, 9.84], [-10.203, 2.945, 9.84], [-1.7, 6.872, 9.84], [-4.251, 4.418, 9.84], [-8.503, -3.927, 9.84], [0.0, 0.0, 9.84], [-2.551, 10.309, 9.84], [-5.102, 7.854, 9.84], [-9.353, -0.491, 9.84], [-0.85, 3.436, 9.84], [-3.401, 0.982, 9.84], [-5.952, -1.473, 9.84], [-5.385, 0.491, 7.16], [-6.235, 3.927, 7.16], [-8.786, 1.473, 7.16], [-0.283, 5.4, 7.16], [-2.834, 2.945, 7.16], [-7.086, 7.363, 7.16], [-9.636, 4.909, 7.16], [-1.134, 8.836, 7.16], [-3.684, 6.382, 7.16], [-7.936, -1.964, 7.16], [-10.486, -4.418, 7.16], [-1.984, -0.491, 7.16], [-4.535, 9.818, 7.16]]}}], "run_times": ["starting structure from the learned potential PET-MAD, 2 runs (88 to 101 atoms): 31 to 39 s each on 16 vCPUs (Intel Xeon).", "r²SCAN+rVV10 relaxation in our DFT code (88 atoms): 698 s on 16 vCPUs (AMD EPYC).", "r²SCAN+rVV10 single point in our DFT code, 2 runs (88 to 101 atoms): 235 to 378 s each on 60 vCPUs (AMD EPYC, Intel Xeon).", "r²SCAN+rVV10 single points on the whole and its two parts in our DFT code (88 atoms): 167 s on 16 vCPUs (AMD EPYC).", "r²SCAN+rVV10 relaxation in our DFT code (101 atoms): 687 s on 60 vCPUs (Intel Xeon).", "r²SCAN+rVV10 single points on the whole and its two parts in our DFT code (101 atoms): 295 s on 60 vCPUs (AMD EPYC).", "single point in r²SCAN+rVV10, in our DFT code, 2 runs (52 to 65 atoms): 138 to 141 s each on 16 vCPUs (AMD EPYC, Intel Xeon)."]}